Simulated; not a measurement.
{"formula": "TmAs", "space_group": "Fm-3m", "property": "surface energy and work function", "of": {"face": "(1 0 0)", "termination": "TmAs, with TmAs at 2.86 Å beneath it as cut"}, "method": {"name": "r²SCAN on a slab", "program": "our DFT code", "known_error": "In our r²SCAN tests, work functions were 0.2 eV too low on average and up to 0.7 (37 faces of 16 crystals), and five elements' mean surface energies within 21% of measurement; compounds' are untested."}, "notes": ["The surface stress is rough: in our test on one face of a metal, it went from 0.8 to 1.9 N/m with the mesh and the thickness.", "The cut breaks 12.2 Tm–As (2.86 Å) bonds per nm², for the two new faces together.", "The slab is bare and stoichiometric. A learned potential (PET-OMat) chose its cut and starting positions, from which r²SCAN relaxed it. A reconstruction may have been missed, and no other thickness was tried.", "The remaining notes are on the crystal's structure and ground state.", "Tm is calculated as trivalent, with its 4f electrons held in the core, so their moment and levels are left out. Its PAW file is pslibrary's, regenerated with an added f projector that was set by agreement with VASP."], "values": {"surface_energy_J_per_m2": 0.79, "work_function_eV": 4.05, "tensile_surface_stress_averaged_over_directions_N_per_m": 1.4, "outer_atoms_move_out_from_slab_middle_A": {"Tm": -0.11, "As": 0.07}}, "structure": {"cell": {"a": 5.719}, "sites": [["Tm", "4a", 0, 0, 0], ["As", "4b", 0.5, 0.5, 0.5]], "relaxed_in": "r²SCAN", "starting_structure": "a measured one from the Crystallography Open Database", "slab": {"atoms": 10, "thickness_A": 14.3, "surface_cell": {"a": 4.04, "b": 4.04, "gamma": 90.0}}}, "ground_state": {"method": "r²SCAN", "program": "our DFT code", "energy_above_hull_meV_per_atom": 0, "magnetic_order_without_4f_moments": "none"}, "run_times": {"this_property": ["The learned potential PET-OMat, first guess at the structure, which DFT may not use (2 atoms): 8 s on 4 vCPUs (AMD EPYC).", "The learned potential PET-OMat, screening and relaxations of candidate slabs, 3 runs (at most 112 atoms): from 19 s (1 face) to 34 s (7 faces) on 16 vCPUs, summing to 76 s.", "Our DFT code, r²SCAN relaxation in a fixed cell, 4 runs (cell with vacuum): from 12 s (10 atoms, 81 k-points, 4 steps) to 2.8 min (20 atoms, 54 k-points, 5 steps) on 16 vCPUs (Intel Xeon), summing to 5.3 min.", "Our DFT code, r²SCAN single point, 5 runs: from 36 s (2 atoms, 4,508 k-points) to 2.6 min (4 atoms, 2,310 k-points) on 4 vCPUs (Intel Xeon), summing to 8.0 min.", "Our DFT code, r²SCAN single point, 3 runs (cell with vacuum): from 20 s (16 atoms, 140 k-points) to 4.2 min (20 atoms, 112 k-points) on 16 vCPUs (Intel Xeon), summing to 5.3 min.", "Together these used 3.7 vCPU-hours.", "These runs were for 4 cuts of its faces together."]}}